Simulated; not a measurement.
{"material": "I4₁/amd WB(001) on I4/mmm Pa(101)", "family": "joints between two conductors", "design": {"substrate": "Pa", "film": "WB", "fit": 1}, "method": "One abrupt interface between two stoichiometric slabs in vacuum, at 0 K, with the film strained to the substrate. Indices are on the axes of each space group's standard setting. Each crystal was relaxed beforehand in r²SCAN+rVV10 in VASP. The learned potential PET-MAD ranked its faces and endings, and with D3 chose the arrangement, and but for magnetic metals and some other magnets set the film's thinning and inner displacements and each slab's far face, which DFT holds as they are. r²SCAN+rVV10 in our DFT code (PAW, 480 eV, dipole correction) relaxed up to 6 Å on each side of the interface, and the same atoms of each slab alone, for up to three pairs of endings. The values are those of the pair with the highest work of separation less the cost of its two cuts, which is the potential's less what the bare slabs gain in DFT.", "check_against_measurements": {"summary": "The works were compared with published values for 30 pairs. The 6 pairs of solid elements, whose values rest on estimated surface energies, were 0.27 J/m² off (root mean square), but the 24 of a metal on a carbide, nitride or boride, mostly measured as liquid drops and then raised by 28% (the median by which the solid metals' calculated surface energies exceed their liquids' measured surface tensions), were 1.3 J/m² too high on average, and their differences hardly beat predicting none (1.15 against 1.26 J/m²). The work functions of 41 faces, nearly all of elements, were 0.31 eV off, and 0.11 eV too low on average. Works between other compounds, and the distance, are unchecked. About a fifth of the library was added after this comparison: most of its magnets, ordered alloys and semimetals, every crystal of over 24 atoms, and those with Pr, Nd or a noble gas.", "properties": {"work of separation": {"bar": "missed, with an error in a change of 1.18 J/m², against a bar of 0.45 and 1.44 for predicting no change", "least_change_taken_as_resolved": "1.45 J/m²"}, "contact potential": {"bar": "missed, with an error in a change of 0.41 eV, against a bar of 0.30 and 0.82 for predicting no change", "least_change_taken_as_resolved": "0.45 eV"}}}, "warnings": ["Nothing tests how far the two crystals would react in time, or whether this interface could be grown. Other faces, endings or oxygen contents can give very different values."], "substrate": {"formula": "Pa", "space_group": "I4/mmm", "lattice_lengths_A": [3.911, 3.911, 3.18], "face": "(101)", "cells_in_the_ending": 1, "outer_planes_before_relaxing": "Pa, Pa at 2.5 Å", "bare_work_function_eV": 3.57}, "film": {"formula": "WB", "space_group": "I4_1/amd", "lattice_lengths_A": [3.123, 3.123, 16.836], "face": "(001)", "cells_in_the_ending": 1, "outer_planes_before_relaxing": "B, W at 0.7 Å, W at 2.5 Å", "on_the_relaxed_bare_face": "each element's outermost atom lies at a depth of 0.0 Å for B and 0.4 Å for W", "note": "The lattice lengths are the unstrained crystal's, and the bare levels the strained film's.", "bare_work_function_eV": 4.61}, "fit": "4 cells of WB(001) on 4 of Pa(101), with [010] along [1-1-1], in 39.4 Å² and 68 atoms; the film is strained by +2.1% and −1.1% in the plane and −0.3% along its normal", "values": {"work_of_separation_J_per_m2": 4.27, "shortest_distance_across_A": 2.46, "contact_potential_eV": 1.04}, "standard_errors": {}, "definitions": {"work_of_separation_J_per_m2": "The energy to part the interface into two relaxed slabs, with the film still strained.", "shortest_distance_across_A": "The shortest distance between an atom of the substrate and one of the film.", "contact_potential_eV": "The film's work function less the substrate's, on the bare faces that join."}, "search": ["the learned potential PET-MAD, with D3's dispersion, relaxed 32 placings, and has a work of separation of 4.55 J/m² for this one", "WB ends, before relaxing and in one cell of its face, in B, W at 0.7 Å, W at 2.5 Å"], "other_endings": [], "bonding": "shortest distance across 2.46 Å (B–Pa, the film's atom first); contacts within 1.17 times their covalent radii and 0.7 Å of both atoms' shortest: B–Pa 15.2 per nm² at 2.46–2.78 Å, W–Pa 10.1 per nm² at 3.08–3.17 Å", "structure": {"cell_A": [[3.19, 0.0, 0.0], [-0.02, 12.36, 0.0], [0.0, 0.0, 38.4]], "symbols": "Pa Pa Pa Pa Pa Pa Pa Pa Pa Pa Pa Pa Pa Pa Pa Pa Pa Pa Pa Pa B W W B B W W B B W W B B W W B B W W B B W W B B W W B B W W B B W W B B W W B B W W B B W W B", "substrate_atoms": 20, "positions_from_the_learned_potential_A": [[2.73, 2.15, 7.42], [0.84, 0.66, 9.84], [3.17, 2.46, 12.34], [1.29, 1.38, 14.92], [2.93, 12.23, 17.52], [0.33, 5.24, 7.42], [1.63, 3.75, 9.84], [0.77, 5.55, 12.34], [3.0, 4.5, 14.85], [1.3, 2.88, 17.46], [1.12, 8.33, 7.42], [2.42, 6.84, 9.84], [1.57, 8.64, 12.34], [2.93, 7.57, 14.94], [1.41, 5.91, 17.5], [1.92, 11.42, 7.42], [0.02, 9.93, 9.84], [2.36, 11.73, 12.34], [1.4, 10.67, 14.92], [2.94, 8.96, 17.48], [2.93, 12.06, 30.98], [1.35, 1.24, 30.49], [2.93, 12.06, 28.68], [1.35, 1.24, 28.05], [2.95, 1.25, 26.96], [1.35, 2.79, 26.28], [2.95, 1.26, 24.51], [1.33, 12.06, 23.84], [1.35, 1.25, 22.76], [2.94, 2.79, 22.06], [1.35, 1.21, 20.24], [2.93, 2.78, 19.69], [2.93, 8.97, 30.98], [1.34, 10.51, 30.49], [2.94, 8.97, 28.68], [1.34, 10.51, 28.05], [2.93, 10.52, 26.96], [1.33, 12.06, 26.28], [2.93, 10.51, 24.53], [1.34, 8.97, 23.83], [1.34, 10.52, 22.77], [2.93, 12.05, 22.14], [1.34, 10.52, 20.2], [2.93, 12.06, 19.94], [2.94, 5.88, 30.98], [1.34, 7.42, 30.49], [2.94, 5.88, 28.68], [1.34, 7.42, 28.05], [2.94, 7.43, 26.96], [1.34, 8.97, 26.28], [2.94, 7.41, 24.51], [1.34, 5.88, 23.79], [1.34, 7.42, 22.75], [2.93, 8.98, 22.13], [1.34, 7.47, 20.22], [2.93, 8.98, 19.92], [2.94, 2.79, 30.98], [1.35, 4.33, 30.49], [2.95, 2.79, 28.68], [1.35, 4.33, 28.05], [2.94, 4.34, 26.96], [1.34, 5.88, 26.28], [2.94, 4.33, 24.49], [1.35, 2.8, 23.79], [1.34, 4.34, 22.74], [2.94, 5.88, 22.06], [1.34, 4.33, 20.22], [2.94, 5.88, 19.72]], "relaxed_positions_A": [[2.73, 2.15, 7.42], [0.84, 0.66, 9.84], [3.17, 2.46, 12.34], [1.65, 1.3, 14.79], [3.2, 12.26, 17.22], [0.33, 5.24, 7.42], [1.63, 3.75, 9.84], [0.77, 5.55, 12.34], [2.44, 4.34, 14.78], [1.09, 2.94, 17.24], [1.12, 8.33, 7.42], [2.42, 6.84, 9.84], [1.57, 8.64, 12.34], [3.21, 7.46, 14.83], [1.26, 6.07, 17.2], [1.92, 11.42, 7.42], [0.02, 9.93, 9.84], [2.36, 11.73, 12.34], [0.77, 10.55, 14.74], [2.31, 9.31, 17.25], [2.78, 12.17, 30.7], [1.2, 1.35, 30.21], [2.78, 12.17, 28.4], [1.2, 1.35, 27.77], [2.79, 1.35, 26.68], [1.19, 2.9, 26.0], [2.79, 1.37, 24.23], [1.18, 12.17, 23.55], [1.2, 1.36, 22.48], [2.79, 2.9, 21.78], [1.2, 1.34, 19.93], [2.79, 2.89, 19.44], [2.78, 9.08, 30.7], [1.18, 10.62, 30.21], [2.78, 9.08, 28.4], [1.18, 10.62, 27.77], [2.78, 10.62, 26.68], [1.18, 12.17, 26.0], [2.78, 10.62, 24.25], [1.18, 9.08, 23.55], [1.18, 10.63, 22.49], [2.78, 12.17, 21.85], [1.16, 10.63, 19.93], [2.76, 12.16, 19.64], [2.79, 5.99, 30.7], [1.19, 7.53, 30.21], [2.79, 5.99, 28.4], [1.19, 7.53, 27.77], [2.78, 7.53, 26.68], [1.18, 9.08, 26.0], [2.78, 7.52, 24.23], [1.19, 5.99, 23.5], [1.19, 7.53, 22.47], [2.77, 9.08, 21.85], [1.18, 7.56, 19.92], [2.78, 9.09, 19.66], [2.79, 2.9, 30.7], [1.19, 4.44, 30.21], [2.79, 2.9, 28.4], [1.19, 4.44, 27.77], [2.79, 4.44, 26.68], [1.19, 5.99, 26.0], [2.79, 4.45, 24.22], [1.19, 2.9, 23.51], [1.19, 4.45, 22.46], [2.79, 5.99, 21.77], [1.21, 4.45, 19.92], [2.8, 6.01, 19.41]], "largest_force_eV_per_A": 0.077}, "run_times": ["structure search with the learned potential PET-MAD and D3 (68 atoms): 196 s on 16 vCPUs (AMD EPYC).", "r²SCAN+rVV10 relaxation of a slab in our DFT code, 4 runs (20 to 68 atoms): 439 to 2,757 s each on 16 vCPUs (AMD EPYC, Intel Xeon).", "r²SCAN+rVV10 single point of a slab in our DFT code, 2 runs (20 to 68 atoms): 170 to 533 s each on 16 vCPUs (AMD EPYC).", "r²SCAN+rVV10 relaxation of a slab in our DFT code (48 atoms): 67 s on 16 vCPUs (AMD EPYC).", "r²SCAN+rVV10 single point of a slab in our DFT code (48 atoms): 38 s on 16 vCPUs (AMD EPYC)."]}